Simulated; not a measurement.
{"material": "amorphous In₅₅Zn₂₄Zr₂₁ oxide", "nominal_atomic_percent": {"In": 22.13, "O": 59.76, "Zn": 9.66, "Zr": 8.45}, "how_its_cells_were_made": "The learned potential PET-MAD-S 1.6 cooled 6 melts of about 99 atoms (starting temperature 3500 to 4100 K) at 78 to 90 K/ps, with its pressure corrected to DFT's, to 45% of their starting temperature, and then to 300 K in a few ps. VASP, in r²SCAN+rVV10 without spin, then relaxed each glass's atoms and volume at 0 K. Springs kept the hot anions from pairing. So fast a quench leaves more disorder than a real glass has, and the composition may really crystallise or unmix.", "cell": "Number 6 of 6. One cell's values scatter about the glass's.", "atoms_in_the_cell": {"In": 22, "O": 59, "Zn": 10, "Zr": 8}, "structure": {"method": "A learned potential's quench, last relaxed in r²SCAN+rVV10 by our DFT code.", "cubic_cell_side_angstrom": 10.879, "positions_angstrom": {"In": [[6.65, 7.63, 9.0], [7.1, 1.4, 6.01], [4.04, 4.43, 2.01], [9.46, 1.24, 0.34], [2.87, 10.76, 1.13], [1.49, 3.03, 10.36], [0.93, 2.11, 6.5], [4.68, 1.37, 8.48], [2.71, 10.38, 6.31], [7.27, 5.35, 6.79], [5.98, 10.24, 0.64], [9.88, 7.49, 7.92], [7.67, 8.6, 5.47], [8.88, 8.64, 0.31], [3.92, 3.75, 5.95], [6.51, 3.78, 3.9], [0.85, 10.87, 9.14], [3.36, 8.79, 8.98], [0.4, 8.97, 3.44], [8.1, 10.81, 8.55], [4.0, 8.93, 3.45], [9.73, 5.94, 4.26]], "O": [[6.44, 7.54, 6.83], [8.42, 7.48, 3.88], [0.91, 6.83, 7.78], [1.34, 9.08, 5.26], [2.26, 1.23, 2.75], [8.25, 4.58, 4.67], [10.11, 1.06, 2.31], [6.34, 5.59, 8.81], [10.55, 3.02, 0.61], [4.67, 10.74, 2.27], [3.47, 7.21, 4.52], [10.46, 9.06, 1.54], [7.49, 9.28, 1.85], [4.0, 10.54, 4.75], [0.22, 2.39, 4.52], [3.47, 3.51, 3.84], [1.4, 8.9, 9.75], [8.68, 6.59, 1.36], [7.04, 9.5, 9.85], [6.01, 5.36, 2.59], [5.23, 1.17, 10.49], [5.47, 2.32, 5.12], [2.13, 4.5, 9.12], [7.84, 4.03, 0.61], [2.09, 3.7, 1.41], [10.51, 3.75, 6.74], [4.43, 3.31, 7.95], [3.28, 8.37, 6.98], [9.71, 10.03, 4.3], [0.3, 2.1, 8.75], [4.13, 9.27, 0.04], [2.4, 5.17, 6.2], [5.87, 8.07, 3.89], [10.6, 4.66, 2.63], [9.73, 10.44, 9.96], [8.91, 9.24, 7.18], [4.99, 4.1, 0.05], [7.69, 3.35, 7.13], [9.06, 1.15, 6.97], [9.07, 6.44, 6.36], [8.71, 7.36, 9.57], [6.26, 0.38, 7.61], [5.59, 5.06, 5.55], [3.15, 10.84, 8.39], [0.55, 6.34, 0.36], [7.18, 10.5, 4.78], [0.69, 6.85, 4.02], [6.12, 7.2, 0.42], [1.68, 0.98, 10.8], [7.52, 0.96, 1.32], [9.74, 4.67, 9.42], [3.18, 6.33, 1.82], [8.01, 2.0, 4.08], [5.46, 2.57, 2.34], [8.12, 1.89, 9.68], [0.77, 0.06, 7.04], [2.87, 1.76, 5.92], [2.21, 9.06, 2.21], [3.66, 6.76, 9.58]], "Zn": [[6.58, 5.35, 10.8], [5.13, 6.93, 5.4], [1.01, 4.83, 7.53], [4.16, 7.29, 0.55], [1.08, 8.26, 0.66], [9.4, 3.08, 5.03], [1.37, 5.78, 2.23], [10.05, 10.5, 6.1], [4.28, 4.84, 9.14], [1.7, 6.35, 9.66]], "Zr": [[9.25, 3.06, 8.35], [4.05, 1.48, 3.76], [6.98, 7.16, 2.43], [9.71, 5.03, 0.57], [2.01, 7.16, 5.81], [0.68, 2.55, 2.59], [8.33, 0.17, 3.18], [6.39, 2.55, 0.54]]}}, "density": {"method": "The volume that VASP's r²SCAN+rVV10 gave after the learned potential's quench.", "known_error": "It was 4% from the measured density (root mean square) in 45 oxide glasses and dense films.", "g_per_cm3": 6.26}, "thermal_conductivity": {"method": "Calculated by the harmonic theory of Allen and Feldman, in r²SCAN+rVV10 without spin, by our plane-wave PAW DFT code. That relaxed the cell's atoms again at its volume, to 0.003 eV/Å, and found its force constants by perturbation theory, at 500 eV and Γ. They were interpolated to 4×4×4 wavevectors, with the long-ranged forces of the Born charges. A mode's diffusivity sums its couplings to the others by the heat flux, and we gave that sum's delta function a Gaussian's standard deviation of 1 meV, which is four spacings of the lower half of the modes. The modes have Bose–Einstein statistics, and the structure is frozen at every temperature. Anharmonicity, the long free paths of sound waves, any electrons' heat and a film's interfaces are left out.", "known_error": "It usually reads low, and it failed its check on films. For about 55 bulk oxide glasses at room temperature, it gave a median 0.8 of the measured value, and 0.65 to 1.1 for eight in ten. About a quarter of those were measured as diffusivities, which we multiplied by our own heat capacities. For 19 oxide and nitride films the median was 0.8 too, but that range was 0.5 to 1.6, and it predicted the changes between one laboratory's films no better than assuming none. In–Zn and In–Ga–Zn oxides read 0.45 to 0.75, and no oxide of Hf or Zr could be checked. Other temperatures are nearly unchecked, and the cold values can be much lower still, as Si₃N₄'s was at 100 K.", "at_300_k_w_per_m_k": 0.82, "along_x_y_and_z_at_300_k_w_per_m_k": [0.76, 0.861, 0.838], "by_temperature_w_per_m_k": {"100 K": 0.46, "150 K": 0.604, "200 K": 0.704, "250 K": 0.773, "300 K": 0.82, "400 K": 0.876, "500 K": 0.906, "600 K": 0.924}}, "dielectric_response": {"method": "Perturbation theory in r²SCAN+rVV10 by our DFT code, on a shifted 2×2×2 mesh, with the ions' part from the harmonic modes at Γ. One soft mode can dominate that part in a cell.", "known_error": "These weren't themselves checked against measurements. In 356 oxide cells both constants were a median 2% above those of a method in VASP, whose static constant erred by about 25% against measured oxides. That one was 1.6 to 1.8 times too high for five of nine films with much La or Zr, and only 0.4 to 0.6 of the four highest measured constants, those of Nb₂O₅, SrTa₂O₆, LaLuO₃ and a bismuth borate.", "electronic_dielectric_constant": 4.46, "static_dielectric_constant": 18.3, "mean_born_charges_e": {"In": 3.26, "O": -2.28, "Zn": 2.13, "Zr": 5.15}}, "run_times": ["r²SCAN+rVV10 relaxation, perturbation theory with a field and Allen–Feldman sums in our DFT code (99 atoms): 655 s on 16 vCPUs (AMD EPYC)."]}